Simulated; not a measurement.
{"material": "amorphous Ge₈Se₆₁S₃₁", "nominal_atomic_percent": {"Ge": 8.0, "S": 31.0, "Se": 61.0}, "how_its_cells_were_made": "A learned potential (a NEP) cooled 6 melts of about 100 atoms (starting temperature 1200 K) at 0.7 K/ps, under 0.3 GPa, and another, PET-MAD, annealed them. VASP, in r²SCAN+rVV10 without spin, then relaxed each glass's atoms and volume at 0 K. The melts were cooled under a load, which was chosen to bring six trial glasses near their measured densities. So fast a quench leaves more disorder than a real glass has, and the composition may really crystallise or unmix.", "cell": "Number 6 of 6. One cell's values scatter about the glass's.", "atoms_in_the_cell": {"Ge": 8, "S": 31, "Se": 61}, "structure": {"method": "A learned potential's quench, last relaxed in r²SCAN+rVV10 by our DFT code.", "cubic_cell_side_angstrom": 14.269, "positions_angstrom": {"Ge": [[0.16, 4.04, 0.53], [3.88, 0.36, 0.17], [0.72, 0.9, 13.15], [1.34, 12.63, 1.39], [0.38, 5.1, 11.6], [5.88, 1.84, 7.97], [0.29, 6.23, 8.22], [10.69, 11.08, 7.71]], "S": [[13.36, 0.09, 5.44], [4.38, 1.94, 6.32], [14.22, 1.83, 0.76], [1.68, 11.92, 10.33], [6.49, 3.93, 10.51], [0.47, 8.27, 7.23], [14.22, 1.91, 5.21], [5.1, 8.09, 13.68], [11.0, 13.11, 0.25], [13.87, 6.74, 10.3], [6.99, 7.56, 8.6], [9.4, 6.42, 1.21], [11.95, 11.28, 11.46], [13.84, 12.4, 2.74], [8.87, 3.1, 1.69], [5.83, 0.27, 3.92], [10.43, 5.95, 11.34], [6.78, 7.33, 10.74], [11.38, 13.05, 8.58], [8.66, 12.67, 3.7], [3.79, 8.1, 0.97], [11.19, 9.53, 10.76], [13.82, 1.56, 11.34], [2.65, 0.06, 2.01], [10.07, 8.32, 1.02], [2.12, 6.01, 12.65], [8.81, 8.35, 8.39], [13.09, 4.78, 13.16], [6.38, 13.98, 8.52], [5.03, 2.62, 9.93], [10.75, 9.74, 4.24]], "Se": [[8.43, 1.39, 10.9], [4.93, 12.53, 13.98], [2.43, 5.19, 8.14], [9.29, 6.07, 6.01], [9.39, 1.17, 7.63], [5.22, 5.85, 10.78], [5.42, 5.16, 5.55], [12.01, 7.96, 4.44], [4.69, 10.59, 8.88], [11.52, 11.39, 5.49], [13.57, 9.61, 14.09], [7.93, 13.71, 6.95], [10.57, 12.83, 10.66], [10.93, 2.37, 1.32], [8.4, 10.61, 8.09], [6.19, 6.13, 13.99], [2.94, 1.34, 12.51], [4.35, 9.89, 2.22], [8.53, 2.88, 3.86], [4.69, 4.49, 3.37], [9.02, 12.77, 13.59], [9.1, 9.09, 13.43], [7.83, 2.92, 7.13], [0.41, 12.83, 13.48], [5.93, 3.07, 13.31], [11.7, 3.88, 8.78], [7.24, 6.44, 1.82], [0.87, 2.31, 7.22], [10.95, 0.15, 2.03], [2.42, 4.63, 0.09], [2.15, 10.61, 2.45], [14.03, 8.44, 3.34], [12.87, 4.98, 7.07], [5.91, 7.41, 5.38], [5.7, 12.86, 11.78], [7.9, 10.84, 0.12], [1.18, 5.53, 3.73], [9.89, 5.31, 9.33], [3.56, 7.29, 8.33], [2.69, 0.85, 7.32], [2.42, 11.63, 8.37], [1.47, 9.49, 13.0], [13.56, 4.61, 2.7], [2.53, 8.17, 6.42], [4.74, 10.69, 11.13], [12.01, 9.35, 8.67], [9.52, 4.37, 12.63], [10.19, 4.37, 4.67], [13.67, 7.68, 1.12], [0.98, 9.77, 10.78], [7.53, 10.82, 4.07], [5.92, 11.48, 5.67], [2.61, 3.58, 3.75], [5.37, 2.0, 1.07], [0.5, 12.82, 4.71], [8.16, 7.54, 4.59], [4.52, 12.78, 4.26], [7.31, 13.9, 2.41], [7.29, 1.1, 12.92], [0.93, 3.04, 10.45], [10.41, 2.4, 11.74]]}}, "density": {"method": "The volume that VASP's r²SCAN+rVV10 gave after the learned potential's quench.", "known_error": "It was about 4% under the measured density in 32 chalcogenide glasses and films.", "g_per_cm3": 3.65}, "thermal_conductivity": {"method": "Calculated by the harmonic theory of Allen and Feldman, in r²SCAN+rVV10 without spin, by our plane-wave PAW DFT code. That relaxed the cell's atoms again at its volume, to 0.003 eV/Å, and found its force constants by perturbation theory, at 300 eV and Γ. They were interpolated to 4×4×4 wavevectors, with the long-ranged forces of the Born charges. A mode's diffusivity sums its couplings to the others by the heat flux, and we gave that sum's delta function a Gaussian's standard deviation of 0.43 meV, which is four spacings of the lower half of the modes. The modes have Bose–Einstein statistics, and the structure is frozen at every temperature. Anharmonicity, the long free paths of sound waves, any electrons' heat and a film's interfaces are left out.", "known_error": "It usually reads low, and it failed its check on changes. For about 35 chalcogenide glasses and films at room temperature, it gave a median of about 0.75 of the measured value, and 0.6 to 1.15 for eight in ten. Most bulk selenides read about 0.7, as did Ge₂Sb₂Te₅, the best-measured film, while one laboratory's films and two Te-rich glasses mostly read high. It followed the changes among bulk Ge–Ga–Se glasses, but among like tellurides it did worse than assuming none. Other temperatures are unchecked, and many such glasses soften or crystallise below 600 K.", "at_300_k_w_per_m_k": 0.124, "along_x_y_and_z_at_300_k_w_per_m_k": [0.113, 0.135, 0.125], "by_temperature_w_per_m_k": {"100 K": 0.115, "150 K": 0.12, "200 K": 0.123, "250 K": 0.124, "300 K": 0.124, "400 K": 0.125, "500 K": 0.125, "600 K": 0.125}}, "dielectric_response": {"method": "Perturbation theory in r²SCAN+rVV10 by our DFT code, on one shifted k-point, with the ions' part from the harmonic modes at Γ. One soft mode can dominate that part in a cell.", "known_error": "These weren't checked against measurements, and defect levels in a quenched cell's gap can inflate them. In 99 chalcogenide cells the electronic constant was a median 6% above that of a method in VASP, and the static one 9%.", "electronic_dielectric_constant": 6.3, "static_dielectric_constant": 7.5, "mean_born_charges_e": {"Ge": 2.34, "S": -0.51, "Se": -0.05}}, "run_times": ["r²SCAN+rVV10 relaxation, perturbation theory with a field and Allen–Feldman sums in our DFT code (100 atoms): 821 s on 16 vCPUs (AMD EPYC)."]}